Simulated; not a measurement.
{"formula": "Zr5Sn", "space_group": "P-62m", "property": "plasma frequency and Fermi velocity", "method": {"name": "r²SCAN", "program": "The DFT code and BoltzTraP2 26.3.1", "known_error": "In our tests on 28 metals, its plasma frequencies missed the measured ones by 13% in the median and were mostly too high, most of all in the magnets Fe and FeSn, at 1.7 and 2.6 times the measured."}, "notes": ["BoltzTraP2 interpolated the bands from 133 irreducible k-points. The sums over the Fermi surface are at 300 K, without spin–orbit coupling. The plasma frequency is Drude's, unscreened. All electrons are taken to have one mean free path λ, which isn't calculated. Correlations that make electrons heavier are left out."], "caution": "The crystal's structure or ground state is in some doubt; see the notes after the results.", "values": {"plasma_frequency_eV": 2.56, "rms_fermi_velocity_1e5_m_per_s": 2.29, "resistivity_times_mean_free_path_1e-16_ohm_m2": 18.8, "lowest_plasma_frequency_eV": 2.14, "highest_plasma_frequency_eV": 3.24, "resistivity_times_mean_free_path_along_best_axis_1e-16_ohm_m2": 12.1, "resistivity_times_mean_free_path_along_worst_axis_1e-16_ohm_m2": 25.9}, "structure": {"cell": {"a": 5.561, "c": 5.135}, "sites": [["Zr", "2c", "1/3", "2/3", 0], ["Zr", "3g", 0.319, 0, 0.5], ["Sn", "1a", 0, 0, 0]], "relaxed_in": "r²SCAN", "starting_structure": "a calculated one from the Alexandria database"}, "ground_state": {"method": "r²SCAN", "program": "dft", "energy_above_hull_meV_per_atom": 84, "magnetic_order": "none"}, "notes_on_the_results": {"notes": ["The plasma frequency is 2.14 eV in the ab plane and 3.24 along c, with a root mean square of 2.56. On their own k-mesh, these sums have 1.10 states per eV and atom at the Fermi level.", "The resistivity times λ is 25.9 × 10⁻¹⁶ Ω m² in the ab plane and 12.1 along c, with a harmonic mean of 18.8.", "The remaining notes are on the crystal's structure and ground state.", "Another structure of this formula, one from Alexandria in space group Cmmm, lies 51 meV per atom below the crystal."]}, "run_times": {"this_property": ["r²SCAN single point with band energies, 2 runs (6 atoms, 392 k-points): 12 s (bands at 60 k-points) and 29 s (bands at 133 k-points) on 4 vCPUs (AMD EPYC).", "r²SCAN single point with band energies (6 atoms, 392 k-points, bands at 320 k-points): 14 s on 16 vCPUs (AMD EPYC).", "BoltzTraP2, band interpolation and Boltzmann transport, 2 runs (6 atoms, 6 bands): 3 s (133 irreducible k-points) and 4 s (60 irreducible k-points) on 4 vCPUs (AMD EPYC).", "Together these used 6.9 vCPU-minutes."]}}